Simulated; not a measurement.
{"formula": "Li2MnBr6", "space_group": "P-31m", "property": "Bader charges", "method": {"name": "r²SCAN+U+rVV10 (U = 1.7 eV on Mn), with Bader's analysis of the density", "program": "our DFT code", "known_error": "In our tests on over 100 crystals, our DFT code's and VASP's mean charges of an element differed by 0.01 e in the median, and by about 0.3 e at most, in perchlorates, where our DFT code's match a calculation with all the electrons."}, "notes": ["A Bader charge is not an oxidation state: in a salt it's usually smaller, and in an alloy it also counts how the atoms share the space.", "Our own script averages the atoms' charges, and gives any maximum of the density on a bond between two like atoms of a non-metal or metalloid to those atoms.", "The remaining notes are on the crystal's structure and ground state.", "Another structure of this formula, one from our own calculations in space group R-3, lies 7 meV per atom below the crystal.", "In our tests on five chlorides and bromides, the gap in r²SCAN with a U was up to 1.5 eV too narrow.", "r²SCAN+U+rVV10 can choose the wrong magnetic order, or give one to a crystal that really has none."], "values": {"mean_charges_e": {"Li": 0.9, "Mn": 1.44, "Br": -0.54}, "mean_basin_volumes_Å3": {"Li": 3.6, "Mn": 9.8, "Br": 34.7}}, "structure": {"cell": {"a": 6.477, "c": 6.21}, "sites": [["Li", "2c", "1/3", "2/3", 0], ["Mn", "1a", 0, 0, 0], ["Br", "6k", 0.3111, 0, 0.2337]], "relaxed_in": "r²SCAN+U+rVV10 (U = 1.7 eV on Mn)", "starting_structure": "a guess, made by putting other elements into another crystal's structure, and relaxing or resizing it with learned potentials"}, "ground_state": {"method": "r²SCAN+U+rVV10", "program": "our DFT code", "energy_above_hull_meV_per_atom": 66, "magnetic_order": "ferromagnetic"}, "run_times": {"this_property": ["Our DFT code, r²SCAN+U+rVV10 single point with Bader charges (9 atoms, 288 k-points, spin-polarised): 31 s on 16 vCPUs (Intel Xeon)."]}}